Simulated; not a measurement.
{"formula": "KCeBe2H8", "space_group": "R-3m", "property": "orbital make-up of the electronic states", "method": {"name": "r²SCAN, with Löwdin's projections of the states", "program": "our DFT code", "known_error": "In our tests on 61 crystals, our DFT code and VASP agreed within 0.05 eV on a centre and 1 point on a share nine times in ten, but another choice of orbitals often changes a share by 10 to 60% of itself, and typically moves a centre by 0.1 eV, or by 0.3 for an early metal's d and 0.7 for a metal's p."}, "notes": ["Our DFT code projects the states on free atoms' orbitals, made orthogonal by Löwdin's method, and our own script averages over energy, so counts and shares are approximate.", "A shell's centre is the mean energy of the middle 80% of its filled states, over all its element's atoms, and its marks are the means around their 10% and 90% points. Its count includes its share of the bonds, so a formally empty shell has one too.", "Energies are from the valence-band top, and states are counted down to −12 eV, or −17 for K 3p and Ce 5d. A shell may have gaps between its marks, so its centre is a mean and needn't be a level. Weight in a distant band can pull a mark far out, and the centre too.", "The shares of the highest filled and the lowest empty state are means over any states that are degenerate with them. Those within 0.3 eV can differ, since a flatter band nearby can outweigh that state.", "The rest of the states lies in shells that aren't named, such as most elements' outer s, or in no orbital, as between the atoms. Most metals' empty p shells aren't projected on, so their neighbours' counts and shares take in part of that weight.", "The d shell of Ce is wide enough to take in part of the neighbours' states, so its weight in the filled states can be too high.", "These states are calculated without spin–orbit coupling, which would split Ce 4f.", "The remaining notes are on the crystal's structure and ground state.", "r²SCAN leaves the 4f electron of trivalent Ce at the Fermi level, which can make an insulator a metal. A partly filled 4f shell has several states in r²SCAN, and a calculation can end in one that is up to 0.1 eV per atom above the lowest.", "r²SCAN can choose the wrong magnetic order, or give one to a crystal that really has none."], "caution": "The crystal's structure or ground state is in some doubt; see the notes after the results.", "values": {"filled_shells": {"K 3p": {"electrons_per_atom": 6.0, "centre_eV": -13.95, "lower_mark_eV": -14.0, "upper_mark_eV": -13.9}, "Ce 5d": {"electrons_per_atom": 1.6, "centre_eV": -4.14, "lower_mark_eV": -6.2, "upper_mark_eV": -3.1}, "Ce 4f": {"electrons_per_atom": 1.2, "centre_eV": -0.35, "lower_mark_eV": -2.8, "upper_mark_eV": 0.0}, "H 1s": {"electrons_per_atom": 1.1, "centre_eV": -4.01, "lower_mark_eV": -6.4, "upper_mark_eV": -2.6}}, "shares_within_0.3_eV_of_the_valence_band_top_percent": {"Ce 4f": 96, "H 1s": 2, "Ce 5d": 1, "the rest": 1}, "shares_within_0.3_eV_of_the_conduction_band_bottom_percent": {"Ce 4f": 98, "H 1s": 1, "the rest": 1}, "shares_of_the_highest_filled_state_percent": {"Ce 4f": 96, "H 1s": 4}, "shares_of_the_lowest_empty_state_percent": {"Ce 4f": 97, "H 1s": 1, "Ce 5d": 1, "the rest": 2}}, "structure": {"cell": {"a": 4.684, "c": 20.986}, "sites": [["K", "3a", 0, 0, 0], ["Ce", "3b", 0, 0, 0.5], ["Be", "6c", 0, 0, 0.2365], ["H", "6c", 0, 0, 0.1654], ["H", "18h", 0.1674, 0.8326, 0.4101]], "relaxed_in": "r²SCAN", "starting_structure": "a calculated one from the Alexandria database"}, "ground_state": {"method": "r²SCAN", "program": "our DFT code", "energy_above_hull_meV_per_atom": 0, "magnetic_order": "antiferromagnetic", "kind_of_order_is_decided_in_this_method": false}, "notes_on_the_results": {"notes": ["The highest energy at which K 3p holds most of the states is −13.88 eV, and the next band begins 6.00 eV above that.", "The remaining notes are on the crystal's structure and ground state.", "The magnetic order is undecided, since the states that were compared may fill their orbitals differently.", "Beside the open 4f shell of trivalent Ce, the gap in r²SCAN usually opens at the 4f levels, and one of this size was typically a third of HSE06's in our tests."]}, "run_times": {"this_property": ["Our DFT code, r²SCAN single point with density of states (24 atoms, 196 k-points, 1,183-point k-mesh for the density of states, spin-polarised): 38 s on 16 vCPUs (AMD EPYC)."]}}